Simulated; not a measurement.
{"formula": "RbK3Tl4Br8", "space_group": "R-3m", "property": "relaxed structure and formation energy", "method": {"name": "r²SCAN+rVV10", "program": "our DFT code"}, "notes": ["A learned potential took the relaxation's first steps, and DFT finished it. No distortion of lower symmetry was looked for, except any that an order of spins or orbitals brings, so the crystal may be unstable against one.", "The values with spin–orbit coupling rest on a further run, with no atom moved. All the others leave it out. In our tests on six compounds, our DFT code and VASP differed by 0.01 eV per atom on average in the coupling's effect on the formation energy.", "The hull is built from a list of measured and predicted phases of these elements, in the same method. Most of those were relaxed by a learned potential and then loosely by DFT, which in a few left the potential's cell as it was.", "Without spin–orbit coupling, which lowers free atoms of Tl, Pb, Bi and Po, the cohesive energy is too high.", "A label such as Tl1 counts that element's sites, in the structure's order.", "The formation energy is relative to bcc Rb, bcc K, hcp Tl and solid Br₂.", "Our list of phases has no other structure of this formula, so none was compared.", "Without spin–orbit coupling, the gap in r²SCAN+rVV10 of a halide of Tl or Pb is typically about 10% too narrow.", "With spin–orbit coupling a gap in r²SCAN+rVV10 is usually too narrow, so it needn't be nearer the real one than the gap without."], "caution": "Some of these results are doubtful; see the notes after them.", "structure": {"cell": {"a": 9.328, "c": 23.074}, "sites": [["Rb", "3a", 0, 0, 0], ["K", "9e", 0.5, 0, 0], ["Tl", "3b", 0, 0, 0.5], ["Tl", "9d", 0.5, 0, 0.5], ["Br", "6c", 0, 0, 0.2522], ["Br", "18h", 0.1638, 0.8362, 0.5842]], "relaxed_in": "r²SCAN+rVV10", "before_relaxation": {"source": "a calculated one from the Alexandria database", "space_group": "R-3m", "cell": {"a": 9.563, "c": 23.412}, "sites": [["Rb", "3a", 0, 0, 0], ["K", "9e", 0.5, 0, 0], ["Tl", "3b", 0, 0, 0.5], ["Tl", "9d", 0.5, 0, 0.5], ["Br", "6c", 0, 0, 0.2521], ["Br", "18h", 0.1626, 0.8374, 0.5836]]}}, "values": {"formation_energy_eV_per_atom": -1.445, "energy_above_hull_meV_per_atom": 22, "cohesive_energy_eV_per_atom": 3.0, "band_gap_eV": 3.53, "density_g_per_cm3": 4.75, "volume_Å3_per_atom": 36.22, "magnetic_order": "none", "formation_energy_with_spin_orbit_eV_per_atom": -1.401, "band_gap_with_spin_orbit_eV": 3.31, "dimensions_of_bonding": 3, "is_polar": false, "nearest_neighbours_Å": {"K–Br": 3.28, "Tl–Br": 3.28, "Rb–Br": 3.34}, "neighbours": {"Rb": "6 Br at 3.34 Å [RbBr₆ octahedron]", "K": "6 Br at 3.28 Å [KBr₆ octahedron]", "Tl1": "6 Br at 3.28 Å [TlBr₆ octahedron]", "Tl2": "6 Br at 3.34 Å [TlBr₆ octahedron]", "Br1": "3 K at 3.28 Å and 3 Tl at 3.34 Å", "Br2": "2 K at 3.28 Å, 3 Tl (1 at 3.28 and 2 at 3.34 Å) and 1 Rb at 3.34 Å"}, "lowest_mixture_of_other_formulas": [{"formula": "TlBr", "space_group": "Pm-3m", "share_of_atoms": 0.5, "formation_energy_eV_per_atom": -0.954, "structure_is_from": "the Materials Project"}, {"formula": "KBr", "space_group": "Fm-3m", "share_of_atoms": 0.375, "formation_energy_eV_per_atom": -1.979, "structure_is_from": "the Materials Project"}, {"formula": "RbBr", "space_group": "Pm-3m", "share_of_atoms": 0.125, "formation_energy_eV_per_atom": -1.985, "structure_is_from": "the Materials Project"}], "energy_above_that_mixture_meV_per_atom": 22}, "notes_on_the_results": {"notes": ["Through its 6 Br, each Tl shares edges with 6 Tl. That count leaves out Rb and K.", "The RbBr in the mixture lies 3 meV per atom below its usual form, which is in space group Fm-3m (COD 9009737).", "No moments survive from a start with parallel spins.", "Whether the band gap is direct is left open, since the calculated cell is nearly 4 copies of a smaller one, whose bands it folds together."], "on_the_method": {"known_error": "On compounds with a large volume per atom in our tests, it missed measured formation enthalpies by 0.06 eV per atom and volumes by 1.7% on average. Its competing phases and elements may have used any of our builds. Put on one zero, their energies agreed within 0.13 meV per atom in nine of ten, but about one magnetic run in fifty ended in another state."}}, "run_times": {"relaxation_and_ground_state": ["The learned potential PET-MAD, first guess at the structure, which DFT may not use (16 atoms): 9 s on 4 vCPUs (AMD EPYC).", "Our DFT code, r²SCAN+rVV10 single point, 2 runs (16 atoms, 16 k-points): 16 s and 25 s (spin-polarised) on 4 vCPUs (Intel Xeon).", "Our DFT code, r²SCAN+rVV10 relaxation, 2 runs (16 atoms): 8 s (16 k-points, 6 steps) and 8 s (4×4×4 k-mesh, 2 steps) on 16 vCPUs (AMD EPYC).", "Our DFT code, r²SCAN+rVV10 single point with band energies (16 atoms, 16 k-points, bands at 30 k-points): 18 s on 16 vCPUs (Intel Xeon).", "Our DFT code, r²SCAN+rVV10 single point with band energies (16 atoms, 16 k-points, bands at 3 k-points): 5 s on 4 vCPUs (AMD EPYC).", "Our DFT code, r²SCAN+rVV10+SOC single point with band energies, 2 runs (16 atoms, 16 k-points): 9 s (with a search for the band edges over many further k-points) and 18 s (bands at 7 k-points) on 16 vCPUs.", "Together these used 20 vCPU-minutes."]}}